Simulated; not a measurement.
{"series": "Capture at the (-1/-2) level of Fe_Ga in wurtzite GaN, alone and with a neighbouring defect", "what_changes": "the neighbour", "about": "These values are gathered from the members' own records, and the series may have further members that aren't given here. A pair of members is compared in the methods that have both. The methods disagree on it if two put it in opposite orders, each by more than any stated margin, and it's otherwise too close to tell if one is within that margin. Signs are counted likewise. A percentage is null where the mean size is within the margin. Agreement between methods doesn't show that they're right.", "quantities": [{"quantity": "the level above the valence band, in eV", "methods_and_checks": ["DFT, in supercells of 120 to 224 sites, with the screened hybrid HSE06, r²SCAN with 1/ε∞ of exact exchange (DD-r²SCAN), the middle-range hybrid HISS and plain r²SCAN. Each has its own band edges and its own curves, along the line between the two charges' minima. A small v is a vacancy. HSE06's levels passed their lab check, missing 55 measured ones, mostly in Si, Ge and GaN, by 0.13 eV on average (10% of the gap), while HISS's and r²SCAN's failed it. HSE06's differences within a host missed by 0.14 eV, nearly their own mean size, its only three in oxides were about 0.4 eV too shallow, and no gate oxide or silicon nitride was checked."], "members": [{"member": "Fe_Ga–v_Ga", "note": "Its own record has further notes.", "HSE06": 1.81, "DD-r²SCAN": 2.07, "HISS": 2.18, "r²SCAN": 1.53}, {"member": "Fe_Ga–Li_Ga", "note": "Its own record has further notes.", "HSE06": 1.29, "DD-r²SCAN": 1.53, "HISS": 1.64, "r²SCAN": 1.1}], "agreement": {"margin": 0.03, "all methods": {"on_each_member's_sign": {"agree": 2, "disagree": 0}, "on_each_pair's_order": {"agree": 1, "disagree": 0}}, "DD-r²SCAN against HSE06": {"on_each_member's_sign": {"agree": 2, "disagree": 0}, "on_each_pair's_order": {"agree": 1, "disagree": 0}, "mean_difference": 0.25, "mean_absolute_difference_as_percent_of_the_mean_size": 16.1, "mean_absolute_difference_in_changes_between_members_as_percent_of_their_mean_size": 3.8}, "HISS against HSE06": {"on_each_member's_sign": {"agree": 2, "disagree": 0}, "on_each_pair's_order": {"agree": 1, "disagree": 0}, "mean_difference": 0.36, "mean_absolute_difference_as_percent_of_the_mean_size": 23.2, "mean_absolute_difference_in_changes_between_members_as_percent_of_their_mean_size": 3.8}, "r²SCAN against HSE06": {"on_each_member's_sign": {"agree": 2, "disagree": 0}, "on_each_pair's_order": {"agree": 1, "disagree": 0}, "mean_difference": -0.235, "mean_absolute_difference_as_percent_of_the_mean_size": 15.2, "mean_absolute_difference_in_changes_between_members_as_percent_of_their_mean_size": 17.3}}}, {"quantity": "the mean of the two charges' relaxation energies, in eV", "methods_and_checks": ["DFT, in supercells of 120 to 224 sites, with the screened hybrid HSE06, r²SCAN with 1/ε∞ of exact exchange (DD-r²SCAN), the middle-range hybrid HISS and plain r²SCAN. Each has its own band edges and its own curves, along the line between the two charges' minima. A small v is a vacancy. These missed their lab check: 20 in HSE06, mostly in GaN, were too large by 0.17 eV on average (53% of their mean), as an offset and not a factor, though changes within a host were good to 28%."], "members": [{"member": "Fe_Ga–v_Ga", "note": "Its own record has further notes. In HSE06, DD-r²SCAN, HISS and r²SCAN Fe_Ga–v_Ga(-2) changes its electronic state on the way to the conduction band, probably as its remaining hole hops to the carrier's atom.", "HSE06": 0.47, "HISS": 0.57, "r²SCAN": 0.4}, {"member": "Fe_Ga–Li_Ga", "note": "Its own record has further notes.", "HSE06": 0.5, "DD-r²SCAN": 0.55, "HISS": 0.68, "r²SCAN": 0.43}]}, {"quantity": "the classical barrier to capturing an electron, in eV, where the level is in the gap and the curves give one under 2.5", "methods_and_checks": ["DFT, in supercells of 120 to 224 sites, with the screened hybrid HSE06, r²SCAN with 1/ε∞ of exact exchange (DD-r²SCAN), the middle-range hybrid HISS and plain r²SCAN. Each has its own band edges and its own curves, along the line between the two charges' minima. A small v is a vacancy. These missed their lab check: half of 16 in HSE06 were 0.12 to 2.3 eV where the measured activation energy is under 0.09, so a high one doesn't show that the real capture is slow."], "members": [{"member": "Fe_Ga–v_Ga", "note": "Its own record has further notes. HSE06's, DD-r²SCAN's and HISS's rest on an extended curve. In HSE06, DD-r²SCAN, HISS and r²SCAN Fe_Ga–v_Ga(-2) changes its electronic state on the way to the conduction band, probably as its remaining hole hops to the carrier's atom.", "r²SCAN": 0.09}, {"member": "Fe_Ga–Li_Ga", "note": "Its own record has further notes."}]}, {"quantity": "the classical barrier to capturing a hole, in eV, where the level is in the gap and the curves give one under 2.5", "methods_and_checks": ["DFT, in supercells of 120 to 224 sites, with the screened hybrid HSE06, r²SCAN with 1/ε∞ of exact exchange (DD-r²SCAN), the middle-range hybrid HISS and plain r²SCAN. Each has its own band edges and its own curves, along the line between the two charges' minima. A small v is a vacancy. These missed their lab check: half of 16 in HSE06 were 0.12 to 2.3 eV where the measured activation energy is under 0.09, so a high one doesn't show that the real capture is slow."], "members": [{"member": "Fe_Ga–v_Ga", "note": "Its own record has further notes. HSE06's, DD-r²SCAN's, HISS's and r²SCAN's rest on an extended curve."}, {"member": "Fe_Ga–Li_Ga", "note": "Its own record has further notes. HSE06's, DD-r²SCAN's and HISS's rest on an extended curve."}]}]}